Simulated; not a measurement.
{"formula": "V5Ni4Pt", "space_group": "P4/mmm", "property": "magnetic moments under pressure", "method": {"name": "r²SCAN, from cells of slightly less and more volume with the shape and atoms relaxed, at 0 K", "program": "dft", "known_error": "In our tests of r²SCAN on three strongly magnetic metals, the net moment's fall with pressure was within 12% of the measured one in two of them, but three times too small in YFe₂, and in 29 crystals whose d ln m/d ln V was 1 or more, another meta-GGA found no magnetic order in half, and typically differed by a factor of two in the rest."}, "notes": ["The values leave out spin–orbit coupling.", "The remaining notes are on the crystal's structure and ground state.", "r²SCAN can give a metal moments that are too large, or that the real one lacks, and can choose the wrong order."], "structure": {"cell": {"a": 2.578, "c": 18.467}, "sites": [["V", "1a", 0, 0, 0], ["V", "2g", 0, 0, 0.1954], ["V", "2g", 0, 0, 0.3909], ["Ni", "2h", 0.5, 0.5, 0.0978], ["Ni", "2h", 0.5, 0.5, 0.2938], ["Pt", "1d", 0.5, 0.5, 0.5]], "relaxed_in": "r²SCAN", "starting_structure": "a calculated one from the Alexandria database"}, "values": {"log_moment_slope_with_log_volume": 6.48, "hydrostatic_bulk_modulus_GPa": 203}, "ground_state": {"method": "r²SCAN", "program": "dft", "energy_above_hull_meV_per_atom": 94, "magnetic_order": "antiferromagnetic"}, "notes_on_the_results": {"notes": ["With 2% less and more volume (steps of 0.02 in ln V), and the shape and atoms relaxed, in the same magnetic order, the pressure changes by +4.25 and −3.85 GPa, which is a bulk modulus of 203 GPa. Each 1% of volume changes a by 0.38% and c by 0.24%.", "The integral of the spin density's size, which is 0.41 μB per atom, changes by −13.12% when squeezed and by +12.79% when stretched, so d ln m/d ln V is 6.48."]}, "run_times": {"this_property": ["r²SCAN relaxation in a fixed cell, 7 runs (20 atoms, 392 k-points, spin-polarised): from 53 s to 2.5 min (both of those: 3 steps) on 16 vCPUs, summing to 10 min."]}}